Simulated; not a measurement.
{"formula": "Mg4PdAg", "space_group": "F-43m", "property": "electric field gradients and quadrupole couplings", "method": {"name": "r²SCAN", "program": "our DFT code", "known_error": "In our tests on 74 crystals, 83 quadrupole couplings of various elements lay typically 10% from the measured ones, and within 25% four times in five, though small ones can be far off."}, "notes": ["The gradients are for atoms at rest. Vzz is the tensor's principal value of largest size. A coupling is the size of eQVzz/h, for the isotope's tabulated quadrupole moment Q (Stone, IAEA, INDC(NDS)-0833, 2021). A site's number counts its element's sites in the structure's order.", "The gradient at Pd is what is left of large parts that cancel. In our repeats of gradients over 0.3 × 10²¹ V/m² that passed our other checks, our DFT code's and VASP's sizes differed by over a quarter at 3 of 36 sites of Pd and 12 of 55 of Pt."], "caution": "Some of these results are doubtful; see the notes after them.", "structure": {"cell": {"a": 12.218}, "sites": [["Mg", "16e", 0.1178, 0.1178, 0.1178], ["Mg", "24f", 0.3044, 0, 0], ["Mg", "24g", 0.5618, 0.25, 0.25], ["Pd", "16e", 0.9059, 0.9059, 0.9059], ["Ag", "16e", 0.3374, 0.3374, 0.3374]], "relaxed_in": "r²SCAN", "starting_structure": "a guess, made by putting other elements into another crystal's structure, and relaxing or resizing it with learned potentials"}, "values": {"sites": {"Mg1": {"Vzz_1e21_V_per_m2": -0.59, "asymmetry": 0.0, "Vzz_axis": "along ⟨111⟩", "isotope": "25Mg", "quadrupole_coupling_size_MHz": 2.85, "highest_NQR_line_MHz": 0.854}, "Mg2": {"Vzz_1e21_V_per_m2": -0.84, "asymmetry": 0.68, "Vzz_axis": "along ⟨110⟩ (towards a neighbouring Ag)", "isotope": "25Mg", "quadrupole_coupling_size_MHz": 4.05, "highest_NQR_line_MHz": 1.13}, "Mg3": {"Vzz_1e21_V_per_m2": -2.15, "asymmetry": 0.18, "Vzz_axis": "along ⟨110⟩ (towards a neighbouring Pd)", "isotope": "25Mg", "quadrupole_coupling_size_MHz": 10.3, "highest_NQR_line_MHz": 3.08}, "Pd": {"Vzz_1e21_V_per_m2": -4.8, "asymmetry": 0.0, "isotope": "105Pd", "quadrupole_coupling_size_MHz": 76.7, "highest_NQR_line_MHz": 23.0}, "Ag": {"Vzz_1e21_V_per_m2": -5.11, "asymmetry": 0.0}}}, "ground_state": {"method": "r²SCAN", "program": "our DFT code", "energy_above_hull_meV_per_atom": 0, "magnetic_order": "none"}, "notes_on_the_results": {"notes": ["At Mg1, a coarser mesh of k-points changes the gradient by 7%.", "At Pd and Ag, a coarser mesh of k-points may change the gradient by up to a quarter, or by 0.04 × 10²¹ V/m² where it is small."]}, "run_times": {"this_property": ["Our DFT code, r²SCAN single point with electric field gradients (24 atoms, 432 k-points): 21 s on 16 vCPUs (Intel Xeon).", "Our DFT code, r²SCAN single point with electric field gradients (24 atoms, 6×6×6 k-mesh): 56 s on 4 vCPUs (Intel Xeon).", "Together these used 9.3 vCPU-minutes."]}}